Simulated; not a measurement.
{"formula": "TlV5S8", "space_group": "Cm", "property": "effective masses", "method": {"name": "r²SCAN without spin–orbit coupling or phonons, as the bare bands' conductivity masses, averaged over each edge's carriers at 300 K", "program": "The DFT code and BoltzTraP2 26.3.1", "known_error": "We have no test on magnets or on bands as narrow as its electrons', whose masses depend strongly on the functional, and whose real carriers often hop as small polarons."}, "notes": ["A carrier's mass is the harmonic mean over directions.", "The distance to the next band is the least at one k-point, among the states within 0.1 eV of the edge.", "A density-of-states mass is that of one band with both spins which would hold as many carriers.", "The moments are held in their order, which a real crystal may have lost at 300 K. Another order, even of nearly the same energy, can halve or double a heavy mass.", "Coordinates of k are in the reciprocal axes of the conventional cell.", "The remaining notes are on the crystal's structure and ground state.", "r²SCAN can choose the wrong magnetic order, or give one to a crystal that really has none."], "caution": "Some of these results are doubtful; see the notes after them.", "values": {"electron_mass_mₑ": 5.7, "electron_masses_by_direction_mₑ": {"at 19° from the normal to the ab plane": 3.6, "at 19° from a": 5.7, "along b": 13}, "electron_density_of_states_mass_mₑ": 4.9, "effective_density_of_conduction_states_at_300_K_per_cm3": 2.7e+20, "conduction_bottom_at": "near k = (1, 0.13, −0.01)", "distance_to_the_next_conduction_band_of_its_spin_eV": 0.03, "distance_to_the_conduction_bottom_of_the_other_spin_eV": 0.14, "hole_mass_mₑ": 1.5, "hole_masses_by_direction_mₑ": {"along b": 1.2, "at 22° from [101]": 1.4, "at 18° from [10−1]": 2.0}, "hole_density_of_states_mass_mₑ": 1.3, "effective_density_of_valence_states_at_300_K_per_cm3": 3.5e+19, "valence_top_at": "near k = (0.83, 0, 0.25)", "distance_to_the_next_valence_band_of_its_spin_eV": 0.31, "distance_to_the_valence_top_of_the_other_spin_eV": 0.12}, "structure": {"cell": {"a": 17.69, "b": 3.495, "c": 8.598, "beta": 105.21}, "sites": [["Tl", "2a", 0, 0, 0], ["V", "2a", 0.1534, 0, 0.4715], ["V", "2a", 0.2067, 0, 0.8414], ["V", "2a", 0.4902, 0, 0.4981], ["V", "2a", 0.7841, 0, 0.1401], ["V", "2a", 0.8462, 0, 0.5097], ["S", "2a", 0.0718, 0, 0.6522], ["S", "2a", 0.2594, 0, 0.3322], ["S", "2a", 0.3327, 0, 0.0032], ["S", "2a", 0.4116, 0, 0.6785], ["S", "2a", 0.5799, 0, 0.3169], ["S", "2a", 0.6586, 0, 0.9797], ["S", "2a", 0.7372, 0, 0.6525], ["S", "2a", 0.9214, 0, 0.3272]], "relaxed_in": "r²SCAN", "starting_structure": "a measured one from the Crystallography Open Database"}, "ground_state": {"method": "r²SCAN", "program": "dft", "energy_above_hull_meV_per_atom": 0, "magnetic_order": "ferrimagnetic"}, "notes_on_the_results": {"notes": ["HSE06 puts the conduction bottom at zone-boundary point k = (1, 0, 0), so the electrons' masses may differ from these.", "HSE06 puts the valence top at zone-boundary point k = (0, 0, 0.5), so the holes' masses may differ from these.", "The gap of these bands, 0.29 eV, is well under HSE06's, 1.40, but HSE06 can overstate the gaps of such compounds, so either may be the nearer.", "The real crystal may be a metal, without these band edges.", "The remaining notes are on the crystal's structure and ground state.", "Its volume ends 8% larger than in the measured structure from which it began, which is beyond the usual error.", "The crystal's relaxation began in space group C2 with 14 atoms in the primitive cell, and didn't keep that symmetry.", "Calculated moments can open a gap as narrow as this crystal's in one that is really a metal, as r²SCAN's do in TaSe₂, though a real gap may also be wider."]}, "run_times": {"this_property": ["r²SCAN single point with band energies, 6 runs (14 atoms, 176 k-points, spin-polarised): from 27 s (bands at 2 k-points) to 89 s (bands at 274 k-points) on 16 vCPUs (AMD EPYC), summing to 6.1 min.", "BoltzTraP2, band interpolation and Boltzmann transport (14 atoms, 10 bands, 609 irreducible k-points): 9 s on 4 vCPUs (AMD EPYC).", "Together these used 98 vCPU-minutes."]}}